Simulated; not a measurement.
{"formula": "Rb3RhF7", "space_group": "Cm", "property": "effective masses", "method": {"name": "r²SCAN without spin–orbit coupling or phonons, as the bare bands' conductivity masses, averaged over each edge's carriers at 300 K", "program": "The DFT code and BoltzTraP2 26.3.1"}, "notes": ["A carrier's mass is the harmonic mean over directions.", "The distance to the next band is the least at one k-point, among the states within 0.1 eV of the edge.", "A density-of-states mass is that of one band with both spins which would hold as many carriers.", "The moments are held in their order, which a real crystal may have lost at 300 K. Another order, even of nearly the same energy, can halve or double a heavy mass.", "Values are capped at 50 mₑ. A heavier mass is only rough, and the interpolation's noise can make it far too light.", "Coordinates of k are in the reciprocal axes of the conventional cell.", "The remaining notes are on the crystal's structure and ground state.", "r²SCAN can choose the wrong magnetic order, or give one to a crystal that really has none."], "caution": "Some of these results are doubtful; see the notes after them.", "values": {"electron_mass_mₑ": 45, "electron_masses_by_direction_mₑ": {"along b": 22, "at 19° from [101]": 49, "at 10° from [10−1]": "over 50"}, "electron_density_of_states_mass_mₑ": 15, "effective_density_of_conduction_states_at_300_K_per_cm3": 1.5e+21, "conduction_bottom_at": "zone-boundary point k = (0, 1, 0.5)", "distance_to_the_next_conduction_band_of_its_spin_eV": 2.48, "distance_to_the_conduction_bottom_of_the_other_spin_eV": 2.28, "hole_mass_mₑ": 19, "hole_masses_by_direction_mₑ": {"at 20° from the normal to the bc plane": 14, "along b": 16, "at 20° from c": 38}, "hole_density_of_states_mass_mₑ": 8.3, "effective_density_of_valence_states_at_300_K_per_cm3": 6e+20, "valence_top_at": "zone-boundary point k = (0, 1, 0)", "distance_to_the_next_valence_band_of_its_spin_eV": 0.0, "distance_to_the_valence_top_of_the_other_spin_eV": 0.29}, "structure": {"cell": {"a": 7.814, "b": 8.012, "c": 6.711, "beta": 89.45}, "sites": [["Rb", "2a", 0, 0, 0], ["Rb", "4b", 0.2536, 0.2531, 0.533], ["Rh", "2a", 0.4852, 0, 0.0384], ["F", "2a", 0.3179, 0, 0.2564], ["F", "2a", 0.6509, 0, 0.8174], ["F", "2a", 1.0081, 0, 0.5824], ["F", "4b", 0.109, 0.3321, 0.1753], ["F", "4b", 0.3594, 0.1672, 0.9031]], "relaxed_in": "r²SCAN", "starting_structure": "a calculated one from the Alexandria database"}, "ground_state": {"method": "r²SCAN", "program": "dft", "energy_above_hull_meV_per_atom": 39, "magnetic_order": "ferromagnetic", "kind_of_order_is_decided_in_this_method": false}, "notes_on_the_results": {"notes": ["Electrons, whose edge lies at the zone-boundary point k = (0, 1, 0.5): 21.9 mₑ along b, 49.1 at 19° from [101] and 3800 at 10° from [10−1], with a harmonic mean of 45.2. Their density-of-states mass, that of one band with both spins which would hold as many carriers as all their valleys do, is 15.3 mₑ. At the edge's own wavevector, the next band of its spin lies 2.52 eV higher. Among the states within 0.1 eV of the edge, that vertical distance falls to about 2.48 eV. The other spin's edge lies about 2.28 eV higher.", "The gap of these bands, 0.50 eV, is well under HSE06's, 2.33, so their edges may be other states than the real ones, or have other shapes.", "The remaining notes are on the crystal's structure and ground state.", "The crystal's relaxation moved far from the starting structure.", "The magnetic order is undecided, since the lowest states are too close to rank with confidence.", "Without a U, the gap in r²SCAN of a compound with moments on an open d shell can be several times too narrow.", "The ground state leaves out spin–orbit coupling, which is strong on Rh, and can change or remove the moments, and with them the order and any gap."], "on_the_method": {"known_error": "We have no test on magnets or on bands as narrow as its electrons' and holes', whose masses depend strongly on the functional, and whose real carriers often hop as small polarons."}}, "run_times": {"this_property": ["r²SCAN single point with band energies, 4 runs (11 atoms, 192 k-points, spin-polarised): from 16 s (bands at 78 k-points) to 51 s (bands at 320 k-points) on 16 vCPUs, summing to 2.4 min.", "BoltzTraP2, band interpolation and Boltzmann transport (11 atoms, 5 bands, 185 irreducible k-points): 8 s on 4 vCPUs (Intel Xeon).", "Together these used 39 vCPU-minutes."]}}